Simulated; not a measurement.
{"formula": "Ti5AuSn3", "space_group": "Ima2", "property": "Mössbauer parameters", "of": {"nucleus": "119Sn"}, "method": {"name": "r²SCAN", "program": "dft", "known_error": "In our tests its isomer shifts missed 27 measured ones by 0.12 mm/s on average, and its splittings were typically a quarter off, and too large for tin(II)."}, "notes": ["The parameters are for atoms at rest. Velocities are for the γ ray of 23.87 keV. The splitting has the sign of eQVzz, for the excited level's tabulated quadrupole moment Q of −132 mb (Stone, IAEA, INDC(NDS)-0833, 2021). A site's number counts its element's sites in the structure's order.", "The hyperfine field rests on the calculated magnetic order, leaves out its orbital and dipolar parts, and isn't given as a value. At Sb in Pd₂MnSb it was 15% too large (Phys. Rev. C 13, OSTI 7362589).", "The isomer shift is against CaSnO₃ or SnO₂, from the density at the nucleus by a straight line that is fitted to the measured shifts of 27 sites. How well it ranks similar crystals hasn't been tested.", "Spin–orbit coupling is left out, which can move the gradients at and beside Au and Sn. In our tests it moved some heavy elements' by next to nothing, and Bi's in Bi₂Se₃ by over half.", "The gradients are those of the magnetic state, whose order, uneven filling of the orbitals or slight distortion can give a site a gradient or an asymmetry that the structure's symmetry forbids.", "Where the asymmetry is near 1, the signs and Vzz's axis say little.", "The remaining notes are on the crystal's structure and ground state.", "r²SCAN can give a metal moments that are too large, or that the real one lacks, and can choose the wrong order."], "caution": "The crystal's structure or ground state is in some doubt; see the notes after the results.", "structure": {"cell": {"a": 11.3, "b": 14.356, "c": 8.263}, "sites": [["Ti", "4a", 0, 0, 0], ["Ti", "4b", 0.25, 0.0161, 0.4425], ["Ti", "4b", 0.25, 0.1334, 0.8361], ["Ti", "4b", 0.25, 0.646, 0.3869], ["Ti", "8c", 0.0164, 0.1409, 0.5772], ["Ti", "8c", 0.1239, 0.1661, 0.2205], ["Ti", "8c", 0.1282, 0.6661, 0.7201], ["Au", "8c", 0.1241, 0.5196, 0.2181], ["Sn", "4a", 0, 0, 0.3376], ["Sn", "4b", 0.25, 0.0031, 0.1032], ["Sn", "4b", 0.25, 0.2027, 0.5198], ["Sn", "4b", 0.25, 0.6809, 0.0387], ["Sn", "8c", 0.0023, 0.1904, 0.9103]], "relaxed_in": "r²SCAN", "starting_structure": "a calculated one from the Materials Project"}, "values": {"sites": {"Sn1": {"isomer_shift_mm_per_s": 1.71, "quadrupole_splitting_mm_per_s": -0.7, "Vzz_1e21_V_per_m2": 7.71, "asymmetry": 0.77, "Vzz_axis": "along a", "contact_hyperfine_field_T": null}, "Sn2": {"isomer_shift_mm_per_s": 1.71, "quadrupole_splitting_mm_per_s": 0.73, "Vzz_1e21_V_per_m2": 7.66, "asymmetry": 1.0, "contact_hyperfine_field_T": null}, "Sn3": {"isomer_shift_mm_per_s": 1.68, "quadrupole_splitting_mm_per_s": -0.59, "Vzz_1e21_V_per_m2": 7.01, "asymmetry": 0.27, "Vzz_axis": "along a", "contact_hyperfine_field_T": null}, "Sn4": {"isomer_shift_mm_per_s": 1.72, "quadrupole_splitting_mm_per_s": 0.92, "Vzz_1e21_V_per_m2": -9.91, "asymmetry": 0.87, "Vzz_axis": "at 84° to its shortest bond (to Ti)", "contact_hyperfine_field_T": null}, "Sn5": {"isomer_shift_mm_per_s": 1.7, "quadrupole_splitting_mm_per_s": -0.71, "Vzz_1e21_V_per_m2": 8.25, "asymmetry": 0.49, "Vzz_axis": "towards a neighbouring Ti", "contact_hyperfine_field_T": null}}, "mean_isomer_shift_mm_per_s": 1.7}, "ground_state": {"method": "r²SCAN", "program": "dft", "energy_above_hull_meV_per_atom": 5, "magnetic_order": "ferrimagnetic", "kind_of_order_is_decided_in_this_method": false}, "notes_on_the_results": {"notes": ["At Sn1 the calculation gives a contact hyperfine field of size 0.4 T.", "At Sn2 the asymmetry is so near 1 that the quadrupole splitting and Vzz have no sign.", "At Sn2 the calculation gives a contact hyperfine field of size 0.7 T.", "At Sn3 the calculation gives a contact hyperfine field of size 1.0 T.", "At Sn4 the calculation gives a contact hyperfine field of size 4.0 T.", "At Sn5 the calculation gives a contact hyperfine field of size 1.7 T.", "By Löwdin's projections, Sn1's valence shell holds 1.41 s and 3.31 p electrons, of which the p orbital along the axis of Vzz holds 1.04 electrons, and the two across it 1.13 each on average; Sn4's valence shell holds 1.44 s and 3.30 p electrons, of which the p orbital along the axis of Vzz holds 1.16 electrons, and the two across it 1.07 each on average; Sn5's valence shell holds 1.41 s and 3.31 p electrons, of which the p orbital along the axis of Vzz holds 1.04 electrons, and the two across it 1.14 each on average. These counts move charge from anions to cations, so they compare only between sites with like neighbours, and to about 0.03 electron. In our tests an imbalance of under 0.2 electron followed the gradient poorly. In a few test crystals an s electron was worth about +3.6 mm/s of shift, and a p electron −0.4.", "The remaining notes are on the crystal's structure and ground state.", "The crystal's relaxation began in space group P6_3/mcm with 18 atoms in the primitive cell, and didn't keep that symmetry.", "The magnetic order is undecided, since the lowest states are too close to rank with confidence."]}, "run_times": {"this_property": ["r²SCAN single point with electric field gradients, 2 runs (36 atoms, spin-polarised): 7.5 min (75 k-points) and 11 min (160 k-points) on 16 vCPUs (AMD EPYC).", "r²SCAN single point (36 atoms, 180 k-points, spin-polarised): 18 min on 16 vCPUs (AMD EPYC).", "Together these used 9.8 vCPU-hours."]}}